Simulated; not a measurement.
{"formula": "C", "space_group": "P6_3/mmc", "property": "dilute substitutional solute", "of": {"solute": "Ru"}, "method": {"name": "r²SCAN+rVV10 supercell, relaxed in a fixed cell and corrected for its strain", "program": "dft", "known_error": "In pure non-magnetic metals, plain r²SCAN missed 22 measured heats of solution by 0.13 eV on average and up to 0.5, 32 changes of volume by 0.6 Å³ and up to 3.8, with transition metals' the worst, and 18 bindings with a vacancy by 0.07 eV and up to 0.2, and all three heats at saturation were 0.3 to 0.7 eV too high."}, "notes": ["One atom of Ru took the place of one of C in a supercell of 80 atoms that repeats every 9.3 Å, and the atoms were relaxed in the fixed cell. Each of two unlike sites was calculated.", "No site between the atoms was calculated. Each relaxation kept its starting symmetry, so a lower form with less would have been missed. Zero-point motion and the entropy of vibrations are left out.", "An element's sites are numbered in the order in which the structure lists them."], "caution": "Some of these results are doubtful; see the notes after them.", "values": {"replaces": "C", "site": ["C", "2c", "1/3", "2/3", 0.25], "heat_of_solution_from_its_element_eV": 5.31, "heat_of_solution_at_saturation_eV": 5.31, "change_of_volume_Å3_per_solute_atom": 5.5, "strongest_binding_with_a_neighbouring_vacancy_eV": null}, "structure": {"cell": {"a": 2.455, "c": 6.679}, "sites": [["C", "2b", 0, 0, 0.25], ["C", "2c", "1/3", "2/3", 0.25]], "relaxed_in": "r²SCAN+rVV10", "starting_structure": "a measured one from the Crystallography Open Database"}, "ground_state": {"method": "r²SCAN+rVV10", "program": "dft", "energy_above_hull_meV_per_atom": 0, "magnetic_order": "none"}, "notes_on_the_results": {"notes": ["With a vacancy of C1 at 1.42 Å, a check fails. Of the 15 atoms over 5.0 Å away, it moves 4 by more than the 0.5 Å that is allowed. The largest such move is C's 0.87 Å, so the supercell may be too small for it, or the crystal unstable. So any figure below for the binding energy is only as calculated, and doesn't count as a value.", "Its heat of solution on C2 is 5.31 eV, counted from hcp Ru (space group P6_3/mmc). It would be 5.44 eV on C1. None of the compounds of Ru that were calculated would form first, so the heat at saturation is the same. The higher that is, the less dissolves.", "Relaxing moves the nearest atoms: 3 C by 0.14 Å outwards on average. By the cell's stress and the host's bulk modulus, each atom of Ru would swell the crystal by 5.5 Å³, or 63% of a mean atom's volume. For the fixed cell's strain, 0.03 eV has been taken off its energy there. For so large a misfit, larger cells changed the heats by up to 0.2 eV in our tests. The Ru has next to no moment.", "Its binding energy with a vacancy of C1 at 1.42 Å is 7.16 eV, so they attract. There the Ru moves 0.13 Å away from the empty site. That is counted from the solute and the vacancy in cells of their own, with every cell corrected for its strain.", "Only the neutral solute was calculated. The host's bands only touch or overlap slightly, so the real crystal may have a gap, and a charged solute may then cost less.", "The remaining notes are on the crystal's structure and ground state.", "The ground state's bands, in r²SCAN+rVV10, touch or overlap only slightly, and that functional can close a real gap."]}, "run_times": {"this_property": ["Choice of a supercell: 2 s on 16 vCPUs (Intel Xeon).", "r²SCAN+rVV10 single point, 10 runs: from 12 s (4 atoms, 4,800 k-points) to 3.6 min (80 atoms, 240 k-points) on 16 vCPUs (AMD EPYC), summing to 15 min.", "r²SCAN+rVV10 relaxation in a fixed cell, 8 runs (3×3×3 k-mesh): from 42 s (80 atoms, 7 steps) to 1.8 min (79 atoms, 17 steps) on 16 vCPUs (AMD EPYC), summing to 9.4 min.", "Together these used 6.6 vCPU-hours.", "Its runs, timed or not, include those on the perfect crystal, but not any shared ones behind its elements' energies and its competing phases."]}}